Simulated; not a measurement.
{"formula": "K2Zn(SeO3)2", "space_group": "R-3m", "property": "electric field gradients and quadrupole couplings", "method": {"name": "r²SCAN", "program": "dft", "known_error": "In our tests on 74 crystals, 83 quadrupole couplings of various elements lay typically 10% from the measured ones, and within 25% four times in five, though small ones can be far off."}, "notes": ["The gradients are for atoms at rest. Vzz is the tensor's principal value of largest size. A coupling is the size of eQVzz/h, for the isotope's tabulated quadrupole moment Q (Stone, IAEA, INDC(NDS)-0833, 2021).", "The remaining notes are on the crystal's structure and ground state.", "The gap in r²SCAN is typically 20 to 30% too narrow, by our tests."], "values": {"sites": {"K": {"Vzz_1e21_V_per_m2": -1.29, "asymmetry": 0.0, "isotope": "39K", "quadrupole_coupling_size_MHz": 1.88, "highest_NQR_line_MHz": 0.941}, "Zn": {"Vzz_1e21_V_per_m2": -0.55, "asymmetry": 0.0, "Vzz_axis": "along c", "isotope": "67Zn", "quadrupole_coupling_size_MHz": 1.63, "highest_NQR_line_MHz": 0.489}, "Se": {"Vzz_1e21_V_per_m2": -34.9, "asymmetry": 0.0}, "O": {"Vzz_1e21_V_per_m2": 13.4, "asymmetry": 0.16, "isotope": "17O", "quadrupole_coupling_size_MHz": 8.3, "highest_NQR_line_MHz": 2.48}}}, "structure": {"cell": {"a": 5.527, "c": 18.518}, "sites": [["K", "6c", 0, 0, 0.1942], ["Zn", "3a", 0, 0, 0], ["Se", "6c", 0, 0, 0.3687], ["O", "18h", 0.1611, 0.8389, 0.5925]], "relaxed_in": "r²SCAN", "starting_structure": "a calculated one from the Open Quantum Materials Database"}, "ground_state": {"method": "r²SCAN", "program": "dft", "energy_above_hull_meV_per_atom": 0, "magnetic_order": "none"}, "run_times": {"this_property": ["r²SCAN single point with electric field gradients (11 atoms, 245 k-points): 14 s on 4 vCPUs (Intel Xeon)."]}}